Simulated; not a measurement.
{"formula": "Cu4O(PO4)2", "space_group": "P-1", "property": "Bader charges", "method": {"name": "r²SCAN+U (U = 3 eV on Cu), with Bader's analysis of the density", "program": "our DFT code", "known_error": "In our tests on over 100 crystals, our DFT code's and VASP's mean charges of an element differed by 0.01 e in the median, and by about 0.3 e at most, in perchlorates, where our DFT code's match a calculation with all the electrons."}, "notes": ["Sites are numbered by element in the order of the structure's list, and are given only where an element's atoms differ by 0.05 e or more.", "A Bader charge is not an oxidation state: in a salt it's usually smaller, and in an alloy it also counts how the atoms share the space.", "Our own script averages the atoms' charges, and gives any maximum of the density on a bond between two like atoms of a non-metal or metalloid to those atoms.", "The remaining notes are on the crystal's structure and ground state.", "In our tests on ten oxides and oxychlorides of divalent Cu, the gap in r²SCAN with a U missed measured ones by 0.4 eV on average, and was from 1.0 too narrow to 0.4 too wide.", "r²SCAN+U can choose the wrong magnetic order, or give one to a crystal that really has none."], "values": {"mean_charges_e": {"Cu": 1.3, "P": 3.87, "O": -1.44}, "charges_of_unlike_sites_e": {"Cu1": 1.3, "Cu2": 1.33, "Cu3": 1.28, "Cu4": 1.28, "O1": -1.46, "O2": -1.48, "O3": -1.51, "O4": -1.1, "O5": -1.51, "O6": -1.48, "O7": -1.48, "O8": -1.45, "O9": -1.48}, "mean_basin_volumes_Å3": {"Cu": 10.4, "P": 2.8, "O": 13.6}}, "structure": {"cell": {"a": 6.261, "b": 7.561, "c": 8.04, "alpha": 99.51, "beta": 112.22, "gamma": 98.36}, "sites": [["Cu", "2i", 0.0862, 0.3798, 0.2387], ["Cu", "2i", 0.151, 0.882, 0.5873], ["Cu", "2i", 0.347, 0.828, 0.0646], ["Cu", "2i", 0.3936, 0.6109, 0.7625], ["P", "2i", 0.1253, 0.2395, 0.8474], ["P", "2i", 0.4983, 0.2839, 0.5779], ["O", "2i", 0.0121, 0.0855, 0.6658], ["O", "2i", 0.0227, 0.774, 0.0382], ["O", "2i", 0.1463, 0.43, 0.8046], ["O", "2i", 0.2054, 0.7772, 0.798], ["O", "2i", 0.2466, 0.2941, 0.4632], ["O", "2i", 0.3502, 0.7194, 0.5356], ["O", "2i", 0.3697, 0.2108, 0.9705], ["O", "2i", 0.3819, 0.5325, 0.2621], ["O", "2i", 0.4966, 0.8775, 0.3294]], "relaxed_in": "r²SCAN+U (U = 3 eV on Cu)", "starting_structure": "a measured one from the Crystallography Open Database"}, "ground_state": {"method": "r²SCAN+U", "program": "our DFT code", "energy_above_hull_meV_per_atom": 6, "magnetic_order": "antiferromagnetic"}, "run_times": {"this_property": ["Our DFT code, r²SCAN+U single point with Bader charges (60 atoms, 64 k-points, spin-polarised): 8.3 min on 16 vCPUs (AMD EPYC)."]}}